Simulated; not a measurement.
{"formula": "Cu3Si", "space_group": "I4/mmm", "property": "Raman spectrum", "method": {"name": "harmonic modes at Γ, from force constants by perturbation theory in r²SCAN", "program": "The DFT code, with our own scripts for the modes and their symmetries", "known_error": "In our tests on 8 metals, half of 23 measured Raman lines were met within 2.1%, but three were 13 to 15% off."}, "notes": ["Only a few kinds of bond are examined in naming a mode's motion, so it may also stretch others.", "The lines' areas aren't calculated.", "The k-points can move a metal's low modes far: in our tests a denser mesh raised one by half in one metal, and made a large imaginary one real in another."], "caution": "Some of these results are doubtful; see the notes after them.", "structure": {"cell": {"a": 3.599, "c": 14.343}, "sites": [["Cu", "4c", 0, 0.5, 0], ["Cu", "4d", 0, 0.5, 0.25], ["Cu", "4e", 0, 0, 0.1235], ["Si", "4e", 0, 0, 0.3733]], "relaxed_in": "r²SCAN", "starting_structure": "a calculated one from the Alexandria database"}, "values": {"lines_allowed_by_symmetry": 6, "strongest_line_cm-1": null, "strongest_line_percent_of_area": null, "strongest_line_efficiency_1e-9_per_cm_per_sr": null, "total_efficiency_1e-9_per_cm_per_sr": null, "lines": [{"frequency_cm-1": 128, "symmetry": "Eg", "kinetic_energy_and_motion": "Cu 90%"}, {"frequency_cm-1": 148, "symmetry": "B1g", "kinetic_energy_and_motion": "Cu 100%"}, {"frequency_cm-1": 194, "symmetry": "A1g", "kinetic_energy_and_motion": "Cu 100%"}, {"frequency_cm-1": 210, "symmetry": "Eg", "kinetic_energy_and_motion": "Cu 80%, Si 20%"}, {"frequency_cm-1": 273, "symmetry": "Eg", "kinetic_energy_and_motion": "Si 70%, Cu 30%; stretches Cu–Si"}, {"frequency_cm-1": 288, "symmetry": "A1g", "kinetic_energy_and_motion": "Si 100%; stretches Cu–Si"}], "optical_modes_by_where_symmetry_allows_them": {"Raman": "2A1g + B1g + 3Eg", "infrared": "3A2u + 4Eu", "neither Raman nor infrared": "B2u"}}, "ground_state": {"method": "r²SCAN", "program": "dft", "energy_above_hull_meV_per_atom": 36, "magnetic_order": "none"}, "notes_on_the_results": {"notes": ["In r²SCAN the crystal has no gap, so any laser would be in resonance.", "A separate calculation of its harmonic spectrum, by frozen waves, found no imaginary mode at its own wavevectors.", "The remaining notes are on the crystal's structure and ground state.", "Another structure of this formula, one built by analogy in space group Pmmn, lies 24 meV per atom below the crystal."]}, "run_times": {"this_property": ["r²SCAN DFPT Γ-point phonons with their ground state (8 atoms, 1,125 k-points): 50 min on 16 vCPUs (Intel Xeon)."]}}